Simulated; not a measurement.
{"formula": "SrPt2Cu3", "space_group": "P6/mmm", "property": "electric field gradients and quadrupole couplings", "method": {"name": "r²SCAN", "program": "dft", "known_error": "These runs use's own PAW data, which differ from the ground state's."}, "notes": ["The gradients are for atoms at rest. Vzz is the tensor's principal value of largest size. A coupling is the size of eQVzz/h, for the isotope's tabulated quadrupole moment Q (Stone, IAEA, INDC(NDS)-0833, 2021).", "Spin–orbit coupling is left out, which can move the gradients at and beside Pt. In our tests it moved some heavy elements' by next to nothing, and Bi's in Bi₂Se₃ by over half.", "We haven't compared a gradient at Pt with measurement, so the known error doesn't cover it."], "caution": "Some of these results are doubtful; see the notes after them.", "values": {"sites": {"Sr": {"Vzz_1e21_V_per_m2": 11.4, "asymmetry": 0.0, "isotope": "87Sr", "quadrupole_coupling_size_MHz": 84.3, "highest_NQR_line_MHz": 14.1}, "Pt": {"Vzz_1e21_V_per_m2": -13.3, "asymmetry": 0.0, "Vzz_axis": "along c"}, "Cu": {"Vzz_1e21_V_per_m2": 5.49, "asymmetry": 0.11, "isotope": "63Cu", "quadrupole_coupling_size_MHz": 29.2, "highest_NQR_line_MHz": 14.6}}}, "structure": {"cell": {"a": 5.322, "c": 4.138}, "sites": [["Sr", "1a", 0, 0, 0], ["Pt", "2c", "1/3", "2/3", 0], ["Cu", "3g", 0.5, 0, 0.5]], "relaxed_in": "r²SCAN", "starting_structure": "a calculated one from the Alexandria database"}, "ground_state": {"method": "r²SCAN", "program": "dft", "energy_above_hull_meV_per_atom": 93, "magnetic_order": "none"}, "notes_on_the_results": {"notes": ["By Löwdin's projections in the DFT code, Pt's d orbitals hold 9.25 electrons, and dxy + dx²−y² − (dxz + dyz)/2 − dz² is +0.10, with z along the axis of Vzz. These counts move charge from anions to cations, so they compare only between sites with like neighbours, and to about 0.03 electron. A positive imbalance makes Vzz more positive, but uneven p orbitals, which aren't counted, often outweigh it.", "The gradient at Pt is what is left of large parts that cancel.", "At Sr and Cu, a coarser mesh of k-points may change the gradient by up to a quarter, or by 0.04 × 10²¹ V/m² where it is small."]}, "run_times": {"this_property": ["r²SCAN single point with electric field gradients (6 atoms, 5,120 k-points): 98 s on 4 vCPUs (Intel Xeon).", "r²SCAN single point with electric field gradients on a coarser k-mesh as a check (6 atoms, 2,160 k-points): 15 s on 4 vCPUs (Intel Xeon).", "r²SCAN single point (6 atoms, 1,200 k-points): 19 s on 4 vCPUs (AMD EPYC).", "Together these used 8.8 vCPU-minutes."]}}